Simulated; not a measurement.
{"material": "amorphous SiO₂/largely crystalline HfO₂ with an oxide layer of 50% Ca and 50% Sc", "family": "dipole layers between amorphous silica and largely crystalline hafnia", "design": {"dopant": "Sc", "codopant": "Ca", "share": 50}, "added_cations_1e14_per_cm2": {"Ca": 3.63, "Sc": 3.63}, "method": "Learned potentials made this structure. NEP89 quenched the two films, and PET-MAD relaxed them, and then, with every mass set to 25 u, melted the middle of the stack at 5000 K, held it at 3200 K for 4.5 ps, cooled it to 1400 K in 9 ps and then to 100 K, and relaxed it. r²SCAN at 500 eV (PAW, Γ point, dipole correction) then relaxed it for up to 12 steps, towards 0.12 eV/Å. Atoms tagged 0 stayed where the potentials put them, and those tagged 2 moved as one body. The undoped stacks' and crystalline oxides' values were calculated beforehand in the DFT code, with the same PAW files. A threshold shift is the vacuum step of a blank, which is the same stack with a layer of HfO₂, less this stack's.", "check_against_measurements": "This method missed its check: for six elements, differences between mean shifts were 0.32 V off, where 0.25 was allowed and predicting no change gives 0.44. That supports a large change's direction, and not its size. The other quantities are unchecked. No measured shift was compared for Ca. Measured with Sc alone, in other stacks: −0.05 V for a whole film of its oxide, with fixed charge taken out (Adachi et al., ECS Transactions 11(4), 157, 2007).", "limits": "There is no silicon channel, gate metal or fixed charge, and the layer was put at the interface by hand. The potentials have no explicit long-range electrostatics. PET-MAD's energies favour large dipoles more than r²SCAN's do, so it probably exaggerates differences between layers. The slab's free faces can set its gap. The melt's height is fixed by an assumed volume for each oxide, which the added thickness mostly repeats.", "note": "This is one small glass. Its step scatters from glass to glass by 0.6 to 1.2 V, depending on the layer, so only the mean of many is a prediction. A state's shares are as the DFT code divides it among the atoms, and another division would give other shares.", "zero_of_the_shifts": "The blank only adds HfO₂ to HfO₂, which should shift nothing, yet its vacuum step lies 0.26 ± 0.05 V from that of the stack with no layer, for an unknown cause. So the zero of these shifts is unsure by about that much, and those from the blank were mostly more negative than the measured ones.", "threshold_shift_of_all_cells_V": {"mean": -0.496, "standard_error": 0.076, "cells": 128, "mean_from_the_stack_with_no_layer": -0.231}, "r2SCAN": {"vacuum_step_hafnia_less_silica_eV": 0.555, "slab_gap_eV": 4.149, "highest_filled_state_shares": {"Si": 0.0, "O": 0.95, "Hf": 0.05, "Ca": 0.0, "Sc": 0.0}, "lowest_empty_state_shares": {"Si": 0.0, "O": 0.32, "Hf": 0.33, "Ca": 0.0, "Sc": 0.35}, "threshold_shift_V": -0.952, "largest_force_left_eV_per_angstrom": 0.092, "dopants": {"Ca": {"effective_coordination_number": 5.42, "oxygen_bond_angstrom": 2.356, "share_of_its_oxygens_on_Si": 0.71, "share_of_its_oxygens_on_Hf": 0.48}, "Sc": {"effective_coordination_number": 5.08, "oxygen_bond_angstrom": 2.119, "share_of_its_oxygens_on_Si": 0.6, "share_of_its_oxygens_on_Hf": 0.5}}, "Si_O_Si_bridges": 40, "oxygens_on_one_Si": 16, "O_O_bonds": 0}, "structure_from_the_learned_potentials": {"cell_angstrom": [10.5, 10.5, 30.0], "elements": "Si O O Si Si Si Si O O Si Si O Si O O O O O O Si O O Si O O O O Si O Si O Si O O O O O O Si O O O Si O Si O Si Si O Si O Si Si O O Si O O O O O O O Si O Si O O O O O O O O O O Hf O O O O O O Hf Hf O Hf Hf Hf Hf O Hf O O Hf Hf Hf O O O O O O Hf Hf O O O O O O O Hf O O Hf O O O O O Hf O Hf O O O O O O O Hf O Hf O Hf Hf O O O Hf O Hf Hf O O Ca O Ca O Sc O Sc O O O Ca O Sc O Sc Ca", "tags": "111001111100101010001101100110101000101010111000011100101001101101110101111211211211111112111211211121221121112122111221211122121221121121112211111111111111111111", "positions_angstrom": [[8.158, 7.625, 15.402], [3.542, 4.006, 10.981], [3.67, 8.007, 13.957], [3.596, 3.694, 6.878], [5.059, 10.08, 8.698], [8.986, 5.768, 13.044], [2.528, 8.355, 15.067], [10.217, 9.883, 12.523], [9.662, 4.306, 16.542], [0.413, 6.622, 10.838], [6.963, 6.134, 8.465], [6.933, 4.547, 8.756], [0.394, 9.669, 11.112], [4.485, 0.013, 5.487], [9.562, 4.266, 13.374], [4.47, 0.942, 8.001], [1.525, 4.851, 14.035], [0.477, 1.61, 8.145], [4.698, 9.013, 7.55], [1.615, 8.083, 7.336], [5.677, 2.542, 12.918], [10.168, 5.912, 9.603], [4.222, 6.594, 6.83], [1.128, 3.279, 11.962], [7.678, 3.258, 11.296], [10.227, 4.294, 7.487], [6.672, 10.283, 8.864], [4.902, 1.13, 13.326], [8.21, 1.756, 13.461], [5.058, 1.201, 6.484], [4.164, 5.027, 15.106], [3.952, 9.093, 6.086], [9.953, 10.405, 9.969], [4.401, 7.62, 5.55], [2.312, 8.982, 6.127], [0.42, 6.954, 7.264], [10.057, 6.538, 12.16], [8.428, 6.353, 7.762], [4.145, 3.013, 9.817], [5.656, 6.439, 7.573], [0.697, 8.155, 10.583], [4.059, 3.789, 8.425], [3.278, 0.424, 10.842], [3.147, 1.754, 9.944], [7.138, 3.212, 9.728], [4.502, 2.638, 6.034], [7.608, 0.792, 7.965], [0.862, 3.185, 7.962], [8.03, 2.126, 8.837], [6.686, 6.901, 11.58], [5.514, 9.595, 15.736], [1.909, 4.147, 10.853], [9.959, 5.845, 8.003], [2.048, 3.235, 6.862], [7.626, 5.689, 12.201], [10.395, 0.1, 8.398], [6.829, 6.887, 9.926], [1.39, 3.783, 9.388], [3.802, 5.15, 6.229], [4.346, 9.903, 10.129], [3.7, 0.874, 12.307], [8.996, 0.065, 7.536], [0.334, 2.362, 14.411], [7.289, 2.962, 12.912], [0.916, 9.347, 8.137], [0.643, 3.655, 13.49], [5.669, 2.567, 10.008], [7.214, 8.247, 12.303], [6.688, 1.162, 6.649], [1.773, 5.759, 11.122], [2.917, 7.122, 7.745], [5.236, 6.751, 12.24], [3.622, 10.251, 20.431], [1.611, 3.394, 19.818], [9.113, 10.144, 19.98], [6.84, 0.229, 24.513], [3.743, 5.658, 17.018], [5.771, 0.328, 18.125], [8.77, 6.005, 22.873], [9.562, 2.413, 19.561], [6.649, 7.056, 15.335], [10.034, 3.965, 22.131], [8.779, 7.172, 16.85], [2.597, 1.433, 18.953], [3.084, 8.589, 19.391], [6.081, 4.002, 20.066], [5.76, 2.557, 18.242], [0.495, 4.184, 18.148], [0.32, 2.32, 21.228], [5.367, 5.806, 23.382], [9.285, 7.526, 20.645], [5.666, 2.322, 21.53], [7.281, 5.906, 18.852], [3.68, 9.397, 23.341], [7.026, 10.131, 19.7], [10.417, 5.915, 21.554], [7.706, 7.584, 22.166], [3.888, 2.139, 17.465], [7.206, 3.901, 14.315], [9.063, 1.114, 16.404], [6.752, 4.807, 24.356], [4.074, 2.321, 20.195], [0.472, 7.506, 22.636], [5.6, 9.848, 23.322], [4.109, 0.333, 16.413], [6.614, 8.303, 20.444], [7.514, 2.672, 22.423], [6.369, 6.048, 21.672], [9.758, 5.022, 19.742], [3.775, 7.538, 21.028], [2.092, 2.468, 22.257], [3.84, 5.131, 19.495], [2.844, 0.54, 22.085], [6.165, 7.876, 23.493], [0.536, 6.321, 18.016], [8.073, 3.845, 19.721], [5.538, 4.461, 17.121], [6.485, 0.261, 21.705], [4.726, 4.092, 22.359], [4.238, 1.62, 14.732], [3.613, 6.537, 23.884], [3.079, 4.165, 21.075], [4.434, 7.344, 18.397], [9.921, 0.642, 18.246], [8.648, 9.263, 22.784], [9.992, 0.797, 22.228], [2.147, 4.564, 17.146], [9.004, 2.392, 24.462], [6.936, 1.796, 19.825], [1.94, 5.631, 21.85], [4.56, 1.283, 22.909], [5.525, 6.279, 19.831], [7.692, 3.46, 17.877], [8.282, 0.921, 23.343], [1.139, 8.294, 19.902], [10.328, 9.306, 21.49], [8.406, 4.048, 23.558], [2.982, 10.161, 18.0], [1.174, 0.68, 20.242], [8.026, 9.674, 17.936], [2.563, 7.664, 22.64], [1.558, 9.595, 22.389], [7.2, 0.028, 16.381], [9.958, 7.822, 18.562], [5.886, 10.372, 13.273], [1.851, 10.299, 10.974], [3.39, 5.873, 13.124], [2.771, 7.273, 16.281], [0.594, 6.165, 15.677], [0.165, 9.422, 17.625], [5.318, 3.456, 15.168], [1.009, 8.132, 14.611], [7.517, 5.343, 17.015], [8.266, 9.212, 15.048], [0.962, 1.905, 17.775], [2.615, 9.958, 15.389], [0.257, 10.292, 14.74], [9.016, 6.606, 14.427], [9.021, 2.809, 15.233], [6.348, 1.912, 16.278], [5.641, 8.329, 13.858], [8.023, 10.266, 12.35]]}, "structure_after_r2SCAN": {"cell_angstrom": [10.5, 10.5, 30.0], "elements": "Si O O Si Si Si Si O O Si Si O Si O O O O O O Si O O Si O O O O Si O Si O Si O O O O O O Si O O O Si O Si O Si Si O Si O Si Si O O Si O O O O O O O Si O Si O O O O O O O O O O Hf O O O O O O Hf Hf O Hf Hf Hf Hf O Hf O O Hf Hf Hf O O O O O O Hf Hf O O O O O O O Hf O O Hf O O O O O Hf O Hf O O O O O O O Hf O Hf O Hf Hf O O O Hf O Hf Hf O O Ca O Ca O Sc O Sc O O O Ca O Sc O Sc Ca", "tags": "111001111100101010001101100110101000101010111000011100101001101101110101111211211211111112111211211121221121112122111221211122121221121121112211111111111111111111", "positions_angstrom": [[8.24, 7.686, 15.258], [3.586, 3.995, 10.966], [3.746, 8.092, 13.769], [3.596, 3.694, 6.878], [5.059, 10.08, 8.698], [9.08, 5.789, 12.954], [2.624, 8.423, 14.898], [10.238, 9.865, 12.495], [9.783, 4.393, 16.376], [0.494, 6.644, 10.794], [6.963, 6.134, 8.465], [6.933, 4.547, 8.756], [0.43, 9.663, 11.098], [4.485, 0.013, 5.487], [9.643, 4.284, 13.264], [4.47, 0.942, 8.001], [1.613, 4.87, 13.923], [0.477, 1.61, 8.145], [4.698, 9.013, 7.55], [1.615, 8.083, 7.336], [5.76, 2.635, 12.839], [10.189, 5.937, 9.595], [4.222, 6.594, 6.83], [1.183, 3.253, 11.911], [7.747, 3.294, 11.242], [10.227, 4.294, 7.487], [6.672, 10.283, 8.864], [4.978, 1.218, 13.206], [8.264, 1.795, 13.404], [5.058, 1.201, 6.484], [4.277, 5.111, 14.958], [3.952, 9.093, 6.086], [9.959, 10.39, 9.964], [4.401, 7.62, 5.55], [2.312, 8.982, 6.127], [0.42, 6.954, 7.264], [10.182, 6.587, 12.137], [8.428, 6.353, 7.762], [4.168, 3.0, 9.804], [5.656, 6.439, 7.573], [0.79, 8.175, 10.529], [4.059, 3.789, 8.425], [3.281, 0.461, 10.806], [3.143, 1.762, 9.871], [7.153, 3.22, 9.714], [4.502, 2.638, 6.034], [7.608, 0.792, 7.965], [0.862, 3.185, 7.962], [8.03, 2.126, 8.837], [6.769, 6.946, 11.514], [5.617, 9.656, 15.545], [1.954, 4.147, 10.829], [9.959, 5.845, 8.003], [2.048, 3.235, 6.862], [7.751, 5.745, 12.066], [10.395, 0.1, 8.398], [6.859, 6.947, 9.868], [1.39, 3.783, 9.388], [3.802, 5.15, 6.229], [4.33, 9.904, 10.117], [3.744, 1.002, 12.221], [8.996, 0.065, 7.536], [0.396, 2.388, 14.358], [7.377, 3.02, 12.857], [0.916, 9.347, 8.137], [0.716, 3.665, 13.43], [5.692, 2.553, 9.993], [7.28, 8.308, 12.206], [6.688, 1.162, 6.649], [1.849, 5.769, 11.042], [2.917, 7.122, 7.745], [5.33, 6.752, 12.159], [3.814, 10.266, 20.247], [1.769, 3.443, 19.61], [9.271, 10.151, 19.76], [7.003, 0.261, 24.301], [3.88, 5.741, 16.868], [5.899, 0.375, 17.93], [8.933, 6.037, 22.661], [9.718, 2.45, 19.371], [6.724, 7.148, 15.181], [10.197, 3.997, 21.92], [8.876, 7.245, 16.696], [2.726, 1.541, 18.739], [3.23, 8.651, 19.188], [6.231, 4.029, 19.848], [5.904, 2.621, 18.067], [0.624, 4.258, 17.97], [0.481, 2.359, 21.038], [5.531, 5.837, 23.17], [9.446, 7.554, 20.444], [5.816, 2.364, 21.334], [7.444, 5.934, 18.668], [3.844, 9.428, 23.129], [7.156, 10.163, 19.5], [10.575, 5.95, 21.353], [7.87, 7.615, 21.955], [4.033, 2.205, 17.271], [7.306, 3.995, 14.218], [9.168, 1.145, 16.285], [6.915, 4.838, 24.145], [4.224, 2.356, 20.0], [0.635, 7.538, 22.425], [5.763, 9.88, 23.11], [4.218, 0.38, 16.25], [6.761, 8.332, 20.234], [7.677, 2.704, 22.211], [6.531, 6.075, 21.46], [9.899, 5.04, 19.556], [3.927, 7.573, 20.809], [2.255, 2.5, 22.046], [3.996, 5.182, 19.295], [3.007, 0.572, 21.873], [6.329, 7.908, 23.281], [0.623, 6.399, 17.856], [8.222, 3.866, 19.535], [5.665, 4.517, 16.958], [6.649, 0.293, 21.494], [4.889, 4.124, 22.148], [4.331, 1.69, 14.615], [3.777, 6.569, 23.673], [3.235, 4.206, 20.875], [4.603, 7.414, 18.193], [10.09, 0.701, 18.081], [8.812, 9.294, 22.572], [10.156, 0.829, 22.016], [2.275, 4.66, 16.985], [9.168, 2.424, 24.25], [7.095, 1.827, 19.62], [2.104, 5.663, 21.638], [4.724, 1.315, 22.697], [5.688, 6.335, 19.634], [7.843, 3.494, 17.679], [8.445, 0.953, 23.131], [1.279, 8.387, 19.668], [10.494, 9.341, 21.294], [8.57, 4.08, 23.346], [3.097, 10.234, 17.829], [1.329, 0.734, 20.013], [8.122, 9.645, 17.753], [2.727, 7.696, 22.428], [1.722, 9.627, 22.177], [7.312, 0.075, 16.229], [10.058, 7.926, 18.369], [5.946, 10.458, 13.093], [1.855, 10.354, 10.973], [3.467, 5.933, 13.018], [2.895, 7.355, 16.117], [0.714, 6.232, 15.541], [0.286, 9.495, 17.363], [5.401, 3.521, 15.042], [1.107, 8.176, 14.457], [7.662, 5.382, 16.838], [8.366, 9.266, 14.893], [1.097, 1.976, 17.561], [2.714, 10.022, 15.224], [0.313, 10.305, 14.718], [9.079, 6.614, 14.335], [9.088, 2.851, 15.176], [6.496, 1.974, 16.097], [5.72, 8.41, 13.741], [8.095, 10.343, 12.225]]}, "run_times": ["melt and quench of 2 cells with the learned potential PET-MAD, 64 runs (162 atoms): 2,606 to 8,072 s each on 4 vCPUs (AMD EPYC, Intel Xeon).", "r²SCAN relaxation, 128 runs (162 atoms): 84 to 991 s each on 16 vCPUs (AMD EPYC, Intel Xeon).", "HSE06 single point, 4 runs (162 atoms): 425 to 813 s each on 16 vCPUs (AMD EPYC, Intel Xeon)."]}